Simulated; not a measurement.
{"formula": "Rb2MnGeCl6", "space_group": "Fm-3m", "property": "refractive index and optical absorption", "method": {"name": "r²SCAN+U+rVV10 by independent particles, moved to HSE06's gap, without excitons, local fields, phonons or spin–orbit coupling", "program": "dft", "known_error": "We have no test on magnets, and in our tests on 54 other crystals with direct gaps over 1.2 eV, it missed the refractive index measured below the gap by 3% on average."}, "notes": ["In a magnet one shift for all transitions is crude, and those within an ion's own shell, which colour many such crystals, are missing. Its magnetic order, with its orbitals, has less symmetry than the given structure, and so adds to any difference between polarisations. Domains, or warmth, would average that part out.", "The onsets share the error of HSE06's gap. We have no test on such magnets, and in our tests on 44 magnetic insulators of 3d metals HSE06 missed the measured gap by 0.7 eV on average.", "The remaining notes are on the crystal's structure and ground state.", "In our tests on five chlorides and bromides, the gap in r²SCAN with a U was up to 1.5 eV too narrow.", "r²SCAN+U+rVV10 can choose the wrong magnetic order, or give one to a crystal that really has none."], "caution": "Some of these results are doubtful; see the notes after them.", "structure": {"cell": {"a": 10.239}, "sites": [["Rb", "8c", 0.25, 0.25, 0.25], ["Mn", "4a", 0, 0, 0], ["Ge", "4b", 0.5, 0.5, 0.5], ["Cl", "24e", 0.2448, 0, 0]], "relaxed_in": "r²SCAN+U+rVV10 (U = 1.7 eV on Mn)", "starting_structure": "a calculated one from the Open Quantum Materials Database"}, "values": {"refractive_index_at_long_wavelengths": 1.92, "electronic_permittivity": 3.68, "refractive_index_at_589_nm": 1.99, "abbe_number": 17, "onset_of_direct_absorption_at_1_per_μm_eV": 3.71, "onset_above_band_gap_eV": 0.28, "onset_of_direct_absorption_at_10_per_μm_eV": 4.15, "direct_absorption_at_589_nm_per_μm": 0, "efficiency_of_an_ideal_solar_cell_0.5_μm_thick_by_direct_absorption_percent": 0.6}, "ground_state": {"method": "r²SCAN+U+rVV10", "program": "dft", "energy_above_hull_meV_per_atom": 33, "magnetic_order": "antiferromagnetic"}, "notes_on_the_results": {"notes": ["Every transition is moved up by 0.59 eV, which makes the least direct gap 3.53 eV, as in HSE06. The band gap in HSE06 is 3.43 eV, and without phonons nothing is absorbed between the two.", "The transition across r²SCAN+U+rVV10's least direct gap is forbidden or nearly so: its Kane energy 2|p|²/m is under 0.01 eV. The first transition at that point whose mean Kane energy is 1 eV or more lies 0.76 eV higher.", "The polarisations' onsets lie close together: their spread, from where one reaches 1 per μm to where all do, is 0.05 eV.", "Up to 11 eV, the mean ε₂, smoothed by 0.1 eV, has peaks of 4.0 at 4.4 eV, 3.8 at 5.2 eV, 2.9 at 8.0 eV and 4.3 at 9.9 eV.", "The order of its spins splits polarisations that the given structure makes alike, so the spread of the onsets is unsure, and the birefringence may owe something to that order."]}, "run_times": {"this_property": ["HSE06 single point with band energies (20 atoms, 16 k-points, bands at 2 k-points, spin-polarised): 76 s on 16 vCPUs (Intel Xeon).", "r²SCAN+U+rVV10 single point with independent-particle optics (20 atoms, 108 k-points, 195 bands, k·p interpolation between the k-points, spin-polarised): 2.3 min on 16 vCPUs (Intel Xeon).", "r²SCAN+U+rVV10 single point with independent-particle optics (20 atoms, 108 k-points, 1 k-point for the optics, 52 empty bands, spin-polarised): 38 s on 16 vCPUs (Intel Xeon).", "Together these used 67 vCPU-minutes."]}}